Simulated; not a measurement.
{"fragment": "H", "formula": "H", "covered_by": "(MeCp)*, 4 in the cell, or 2.5 a nm²", "abbreviations": {"MeCp": "methylcyclopentadienyl, C6H7"}, "face": "Ir(111)", "about": "Part of a network of reactions for the thermal atomic layer deposition of Ir on itself. The slab was cut from the crystal at rev-vdW-DF2's lattice (a = 3.859 Å), and is 11.1 Å thick, with its lowest 67% of atoms held. In rev-vdW-DF2's tests of this slab with Cl, CO and an adatom, a finer k-mesh than the energies' moved an energy of adsorption by up to 0.02 eV (1.0%), a wider cell (where the site was the same) by 0.05 eV (2.3%), and more held layers by 0.06 eV (2.9%), where the percentages are of those energies' mean size.", "method": "Plane-wave PAW DFT in our DFT code. rev-vdW-DF2 made the structures and vibrations, from starts that learned potentials proposed, and r²SCAN+rVV10, optB88-vdW and RPBE are single points on those structures. optB88-vdW is close kin to rev-vdW-DF2, so their agreement shows little. RPBE has no dispersion, so it binds large fragments too weakly, to the slab and to each other. A star marks what is adsorbed. Energies are electronic, with no zero-point energy unless they say so. PET-MAD ran with D3 dispersion. The slab is Ir150, with its lowest 100 atoms held, in a cell of 1.61 nm² by 27.5 Å, with a dipole correction. Its k-mesh is 2×2 shifted for structures and 3×3 shifted for energies, which are extrapolated from a Gaussian smearing of 0.2 eV. Each energy had a search for lower electronic states. rev-vdW-DF2's also tested for a magnet, and the other methods have spin only where it found one. In a bond or a structure the slab's atoms are marked (s) and the layer's (l), and z is from the slab's highest atom under the layer alone. Atoms count as bonded within 1.22 times the sum of their covalent radii plus 0.1 Å, and hollows of different stacking aren't told apart. Wavenumbers are with the slab held still, so by the reduced mass the stretch of a bond to one of its atoms is too low, by up to about half where that atom is much the lighter. The layer is held still too, so the stretch of a heavy atom's bond to one of its light atoms can be several times too low. The layer's copies are spectators, and whatever the equation names is added to them. Every structure has that same count, which stay whole on the slab but are arranged anew, and its energy is taken against the layer alone, as its own search arranged it, which needn't be the lowest way. What is added can squeeze the spectators into the rest of a small cell, which can cost more than on a wide face at this coverage. Only a metal atom that is added, bare or in a complex, may bond to spectators, and not if one of its ligands is their like. Any other bond to one counts as another species, and so as another step. Whether such a layer would form, or last at a process's temperature, isn't tested here.", "the_layer_alone_in_rev-vdW-DF2": {"copies_by_their_bonds": {"C to 1 Ir (×5)": 4}}, "known_errors": ["Against 9 binding energies of H, O and small molecules on Ru, Rh and Ir, derived from measurements, the mean absolute error was 0.33 eV (29% of the mean size) in rev-vdW-DF2, 0.49 (43%) in r²SCAN+rVV10, 0.33 (29%) in optB88-vdW and 0.29 (25%) in RPBE. In rev-vdW-DF2, all of them were too strong. RPBE's error is mostly that of NH₃ and two alkanes, which it binds too weakly or not at all. In rev-vdW-DF2, 7 differences between them of over 0.2 eV (0.61 on average) were 25% off, and 100% had the right sign. So rev-vdW-DF2 missed our pass mark (0.2 eV and 25%, with differences under 50% off and 85% right in sign). Trends between faces are barely tested. No measured case had a halogen, a precursor or a large ligand, or was on Mo or a compound.", "That check is of clean faces. Among spectators only two values were checked, water's binding among O on Ru and CO's barrier to burning among O on Rh (with 0.44 of a layer, against the measured 0.5), and the mean absolute error was 0.18 eV (20% of the mean size) in rev-vdW-DF2, 0.33 (37%) in r²SCAN+rVV10, 0.18 (21%) in optB88-vdW and 0.27 (30%) in RPBE. These are too few for a pass.", "A lower arrangement may exist. A fragment that is no step's reactant has seldom had such a start.", "Of 161 random states and tops on covered faces, a search twice as long from another seed found one lower by over 0.1 eV for 29 (18%), by 1.12 eV at most, and only a higher one for 25. It found one for 1 of the 2 that had none.", "In 14 random cases with no spin in the narrower cells, VASP's r²SCAN+rVV10 gave the saddles' heights over their two ends within 0.008 eV of this program's on average (1.0% of their mean size), and 0.04 eV at worst."], "search": "The learned potential PET-MAD relaxed 56 starts, and then 32 changes to the lowest. Some were set aside, as it bonded to a spectator (1 start). Another learned potential relaxed the lowest again. DFT relaxed 4 of the proposed structures.", "reaction": "0.5 H2(g) → H*", "its_energy_eV": {"covered": {"rev-vdW-DF2": -0.44, "r²SCAN+rVV10": -0.57, "optB88-vdW": -0.39, "RPBE": -0.21, "range": "0.36 eV, 89% of their mean size (0.18 eV without RPBE)", "signs": "agree"}, "clean": {"rev-vdW-DF2": -0.5, "r²SCAN+rVV10": -0.62, "optB88-vdW": -0.47, "RPBE": -0.37}}, "rise_from_the_clean_face_eV": {"rev-vdW-DF2": 0.06, "r²SCAN+rVV10": 0.05, "optB88-vdW": 0.08, "RPBE": 0.17, "range": "0.12 eV, of values near zero (0.03 eV without RPBE)", "signs": "agree"}, "in_rev-vdW-DF2": {"bonded": "H to 1 Ir", "bonded_on_the_clean_face": "H to 1 Ir", "bonds_to_the_slab_Å": {"H1–Ir(s)": [1.6]}, "bader_charge_e": -0.13, "work_function_eV": {"the_layer_alone": 3.66, "with_it": 3.7}, "wavenumbers_cm-1": "492 607 2088", "to_the_nearest_spectators_Å": ["H1–H(l) 2.12", "H1–H(l) 2.23", "H1–H(l) 2.50"], "structure_Å": "H1 0.00 0.00 1.39; Ir(s) 0.10 -0.10 -0.21; H(l) 1.74 0.63 2.43; H(l) -0.10 -1.96 2.46; H(l) -2.24 -0.30 2.46"}, "notes": ["Some of the clean face's values are from a cell of another width."], "run_times": ["a search for a fragment's layers with the learned potential PET-MAD (241 atoms): 2,875 s on 16 vCPUs (AMD EPYC).", "anneals by molecular dynamics, and relaxations with a learned potential, and not DFT (202 atoms): 125 s on one shared H100.", "relaxations with a learned potential, and not DFT, 2 runs (202 to 203 atoms): 1 to 2 s each on one shared H100.", "rev-vdW-DF2 relaxation of a slab in our DFT code, 9 runs (202 to 203 atoms): 242 to 313 s each on 16 vCPUs (AMD EPYC, Intel Xeon).", "rev-vdW-DF2 single point on a slab in our DFT code, with a search for lower electronic states, 3 runs (202 to 203 atoms): 959 to 2,575 s each on 32 vCPUs (Intel Xeon).", "a search for a fragment's poses with the learned potential PET-MAD (151 atoms): 114 s on 16 vCPUs (AMD EPYC).", "a search for a fragment's poses among spectators with the learned potential PET-MAD (203 atoms): 468 s on 16 vCPUs (AMD EPYC).", "r²SCAN+rVV10 single point on a slab in our DFT code, with a search for lower electronic states, 2 runs (202 to 203 atoms): 492 to 1,252 s each on 32 vCPUs (Intel Xeon).", "optB88-vdW single point on a slab in our DFT code, with a search for lower electronic states, 2 runs (202 to 203 atoms): 278 to 480 s each on 32 vCPUs (Intel Xeon).", "RPBE single point on a slab in our DFT code, with a search for lower electronic states, 2 runs (202 to 203 atoms): 141 to 394 s each on 32 vCPUs (Intel Xeon).", "rev-vdW-DF2 single point on a slab in our DFT code, with a search for lower electronic states (202 atoms): 123 s on 16 vCPUs (AMD EPYC).", "rev-vdW-DF2 force constants of an adsorbate by finite differences in our DFT code (203 atoms): 1,045 s on 16 vCPUs (Intel Xeon)."]}